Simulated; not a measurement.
{"what": "Modifying a surface, as before an etch: O replaced by 2 F, on bare amorphous Al₂O₃", "coverage": "11 exchanges in the cell, which is 9.9 per nm²", "series": "The coverage changes, through 1, 3, 6, 8 and 11 in the cell.", "method": "Plane-wave PAW DFT in our DFT code, with a smooth cutoff centred on 570 eV, a Γ-centred 2×2 mesh, a dipole correction, and Gaussian smearing of 0.02 eV, extrapolated to zero. Slabs and gases were relaxed in r²SCAN+rVV10. RPBE, rev-vdW-DF2 and HSE06 are single points on the r²SCAN+rVV10 structures and lattice, and of those only rev-vdW-DF2 has dispersion. The cell keeps the untreated lattice, so a modified layer can be strained. Energies have no zero-point, thermal or spin–orbit terms, and none is a barrier. Each slab's energy had a search for lower electronic states, spin-polarised ones included (a lighter one in HSE06). Each gas is the lowest of a few shapes, in each functional's own lowest spin, which needn't be the measured ground state.", "starting_surface": "Al₃₆H₆O₅₇, over 110.9 Å². The slab was cut from a glass that the learned potential PET-MAD-S 1.6 quenched from the melt, and that r²SCAN+rVV10 relaxed to zero stress. Its lower part is held, and carries three split water molecules. That potential placed the water, and annealed the slab, and r²SCAN+rVV10 then chose among several forms. This is one patch of 1.1 nm² of one glass, whose sites differ from each other and from other patches'.", "search": "Basin hopping with short anneals, on the learned potentials PET-MAD-XS and PET-MAD-S (1.6), which have no spin, tried 12,560 structures, with the added atoms on the surface, in its bonds and beneath it. From the lowest, 200 more were tried on another learned potential. The surface's own atoms could move, but none was added or lost beyond the exchange, which fixes only the net composition. A structure didn't count if a molecule had come off, if two like added atoms had bonded, if one lay among the held atoms, or if it stood over 6 Å above the starting top. DFT calculated 18 of them and relaxed 9, with PET-MAD-S choosing the optimiser's steps. The lowest in this cell needn't be the real surface's form, nor one that it can reach.", "known_errors": "This surface's values haven't been checked against measurements. On elemental metals, r²SCAN+rVV10 overbound 14 measured adatoms by a mean 12% of their bonds (0.41 eV), and RPBE erred by 5%. Against nine measured enthalpies of reactions among main-group gases, the bare electronic energies were off by a mean 2% (0.16 eV) in r²SCAN+rVV10, 8% in RPBE, 5% in rev-vdW-DF2 and 2% in HSE06. Against four of tungsten's fluorides, which also lack spin–orbit coupling, r²SCAN+rVV10 overbound by a mean 7% (0.9 eV). Removal energies haven't been checked against measurements, and aren't etch rates. They can jump by several eV between coverages, with how well the hole heals. Of about 1,600 whose remaining atoms another calculation also reached, a fifth were over 10% lower with the rest in its lowest known form. RPBE's removal energies can be far below the others'. In one test each on Si, TiN and HfO₂, relaxing the slabs in RPBE at its own volume raised them by 1, 5 and 19% (up to 0.65 eV), which closed under a fifth of that difference. A second search, twice as hard and from another seed, ended over 0.05 eV a cell above or below the first in 3 of 78 plain overlayers, and in 33 of 76 rebuilt layers. Those 33 differed by a median 3% of the mean reaction energy (0.04 eV), and four by over 10%. On the same structures and one k-point, VASP differed from our DFT code by a mean 0.7% in both 173 reaction energies (0.01 eV) and 100 removal energies (0.03 eV). Lower structures can still have been missed. A rebuilt layer's shift of levels depends on the structure that its search ended in, which all the methods share. In 76 such layers a second search moved it by a mean 22% (0.24 eV) in r²SCAN+rVV10, and by up to 2 eV, with a change of sign. It moved 78 plain overlayers' shifts by a mean 4%, and seven of those by 0.05 to 0.5 eV.", "doubts": ["Some of these results are doubtful; see the notes after them."], "lowest_structure_in_r²SCAN+rVV10": "Back bonds broken in the cell, besides those of the atoms that were exchanged: 3. Added atoms that lie beneath a neighbour: 8. Atoms other than H, N, O, S and halogens that lie over 1.2 Å from the starting places that they best match: 4 Al (up to 4.1 Å; 2 lifted by over 1.5 Å, and at most 1.7). New bonds among the surface's own atoms: 5 Al–O.", "reaction_energies_eV (negative is downhill)": [{"reaction": "O(surface) + 2 HF(g) → 2 F(surface) + H₂O(g)", "mean_from_the_starting_surface": {"r²SCAN+rVV10": -1.89, "RPBE": -1.38, "rev-vdW-DF2": -1.66, "HSE06": -1.62}, "methods_on_its_sign": "they agree", "mean_from_8_to_11_in_the_cell": {"r²SCAN+rVV10": -1.52, "RPBE": -1.0, "rev-vdW-DF2": -1.29, "HSE06": -1.22}}, {"reaction": "O(surface) + F₂(g) → 2 F(surface) + 1/2 O₂(g)", "mean_from_the_starting_surface": {"r²SCAN+rVV10": -5.03, "RPBE": -4.41, "rev-vdW-DF2": -4.66, "HSE06": -4.82}, "methods_on_its_sign": "they agree"}], "taking_off_an_atom": {"about": "The energy to take one atom of the surface into the gas, alone or with ligands from within 5 Å. PET-MAD-S ranked up to 12 unlike atoms that have enough within that reach, mostly with only their own and the nearest others, and DFT relaxed what the easiest of those left behind. That had no further search, so each value is an upper bound on its reaction's energy in this cell. A lone atom was taken from a modified site. Bonds and moves are net changes, since a like atom can drop into the hole. Only these products were tried.", "from_this_surface": [{"leaves_as": "AlF₃(g)", "its_unpaired_electrons_in_r²SCAN+rVV10": 0, "energy_eV": {"r²SCAN+rVV10": 3.4, "RPBE": 1.74, "rev-vdW-DF2": 2.85, "HSE06": 2.63}, "methods_on_the_sign": "they agree", "bonds_cut": {"Al–O": 1, "Al–F": 5}, "net_bonds_gained_by_the_rest": {"Al–F": 1}, "its_ligands": "It had 3 of its 3 ligands already.", "atoms_tried": 12, "largest_move_of_the_rest_Å": 1.14}]}, "the_modified_layer": {"about": "All in r²SCAN+rVV10, as means over each group. For the surface's own atoms, two numbers are the values before and after the modification. Bonds are judged by distance. A back bond joins two of the starting surface's atoms, other than H and terminal groups, and counts as broken once it's 25% longer or another atom has gone into it. ICOHP (more negative for a stronger covalent bond, and not a bond energy) and the bond order ICOBI come from our DFT code's own, still provisional projection, and compare only between bonds of the same elements. Bader's charges are left out where their basins are in doubt. Löwdin's depend on the projection, and show only trends.", "added_atoms": [{"atoms": "10 F, bonded to 2 Al", "height_over_those_Å": 0.61, "Bader_charge_e": -0.89, "Löwdin_charge_e": -0.46, "F–Al": {"length_Å": 1.819, "range_Å": [1.71, 1.94], "ICOHP_eV": -5.2, "ICOBI": 0.38}}, {"atoms": "6 F, bonded to 2 Al, with at least one of those over 0.6 Å above it", "height_over_those_Å": 0.02, "Bader_charge_e": -0.9, "Löwdin_charge_e": -0.46, "F–Al": {"length_Å": 1.826, "range_Å": [1.75, 1.97], "ICOHP_eV": -5.08, "ICOBI": 0.37}}, {"atoms": "4 F, bonded to 1 Al", "height_over_those_Å": 1.07, "Bader_charge_e": -0.87, "Löwdin_charge_e": -0.53, "F–Al": {"length_Å": 1.659, "range_Å": [1.64, 1.71], "ICOHP_eV": -7.6, "ICOBI": 0.63}}, {"atoms": "2 F, bonded to 3 Al, with at least one of those over 0.6 Å above it", "height_over_those_Å": 0.0, "Bader_charge_e": -0.92, "Löwdin_charge_e": -0.45, "F–Al": {"length_Å": 2.02, "range_Å": [1.84, 2.29], "ICOHP_eV": -3.42, "ICOBI": 0.25}}], "lowest_and_highest_added_atom_over_the_starting_top_Å": [-3.5, 1.93], "mean_distance_to_the_nearest_like_added_atom_Å": {"F": 2.41}, "the_surface's_atoms": [{"atoms": "3 Al, bonded to 1 F of the added atoms", "rise_Å": 0.01, "Bader_charge_e": [2.59, 2.6], "change_of_Löwdin_charge_e": 0.01, "back_bonds_an_atom": {"before": 4.7, "kept": 4.3, "lost_in_the_exchange": 0.3}, "kept_back_bonds": {"to": "O", "length_Å": [1.828, 1.852], "ICOHP_eV": [-5.57, -5.37], "ICOBI": [0.499, 0.477]}}, {"atoms": "4 Al, bonded to 2 F of the added atoms", "rise_Å": -0.01, "Bader_charge_e": [2.58, 2.61], "change_of_Löwdin_charge_e": 0.04, "back_bonds_an_atom": {"before": 4.2, "kept": 2.5, "lost_in_the_exchange": 1.8, "new": {"O": 0.5}}, "kept_back_bonds": {"to": "O", "length_Å": [1.791, 1.827], "ICOHP_eV": [-5.63, -5.61], "ICOBI": [0.505, 0.501]}}, {"atoms": "4 Al, bonded to 3 F of the added atoms", "rise_Å": -0.06, "Bader_charge_e": [2.58, 2.63], "change_of_Löwdin_charge_e": 0.09, "back_bonds_an_atom": {"before": 4.2, "kept": 1.5, "lost_in_the_exchange": 2.8, "new": {"O": 0.8}}, "kept_back_bonds": {"to": "O", "length_Å": [1.806, 1.846], "ICOHP_eV": [-5.71, -5.47], "ICOBI": [0.532, 0.495]}}, {"atoms": "1 lifted Al, bonded to 4 F of the added atoms", "rise_Å": 1.66, "Bader_charge_e": [2.58, 2.63], "change_of_Löwdin_charge_e": 0.17, "back_bonds_an_atom": {"before": 4.0, "kept": 1.0, "broken": 1.0, "lost_in_the_exchange": 2.0}, "kept_back_bonds": {"to": "O", "length_Å": [1.76, 1.802], "ICOHP_eV": [-6.14, -5.73], "ICOBI": [0.556, 0.535]}}, {"atoms": "2 Al, bonded to 5 F of the added atoms", "rise_Å": 0.77, "Bader_charge_e": [2.56, 2.64], "change_of_Löwdin_charge_e": 0.1, "back_bonds_an_atom": {"before": 3.5, "kept": 1.0, "lost_in_the_exchange": 2.5}, "kept_back_bonds": {"to": "O", "length_Å": [1.727, 1.833], "ICOHP_eV": [-7.02, -5.3], "ICOBI": [0.701, 0.463]}}, {"atoms": "1 lifted Al, bonded to 5 F of the added atoms", "rise_Å": 1.64, "Bader_charge_e": [2.56, 2.64], "change_of_Löwdin_charge_e": 0.2, "back_bonds_an_atom": {"before": 4.0, "kept": 0.0, "broken": 1.0, "lost_in_the_exchange": 3.0}}], "broken_back_bonds_in_the_cell": 3}, "levels_eV": {"about": "The edges are the highest filled and lowest empty levels on the mesh, from the vacuum over the top face. The whole slab's are often states of its untreated back, so the upper half's take only levels with a third or more of their weight above about the starting slab's middle, and can jump by 1 eV or more as a level crosses that share. They are a thin slab's, which may be surface states, and aren't the bulk's ionisation energy or electron affinity.", "edges": {"r²SCAN+rVV10": {"before": {"whole_slab": [-7.21, -2.87], "upper_half": [-7.21, -2.87]}, "after": {"whole_slab": [-9.13, -4.5], "upper_half": [-9.13, -4.01]}}, "HSE06": {"before": {"whole_slab": [-8.04, -2.64], "upper_half": [-8.04, -2.64]}, "after": {"whole_slab": [-10.05, -4.35], "upper_half": [-10.05, -3.57]}}}, "rise_of_the_vacuum_level_over_the_held_atoms'_potential": {"r²SCAN+rVV10": 1.75, "RPBE": 1.74, "rev-vdW-DF2": 1.69, "HSE06": 1.83}}, "other_structures": {"others_that_r²SCAN+rVV10_relaxed_to_within_0.01_to_0.2_eV_a_cell": 3}, "structure": {"about": "Relaxed in r²SCAN+rVV10, in Cartesian Å, and without its 35 deepest atoms.", "cell": [[10.363, 0.0, 0.0], [-0.074, 10.699, 0.0], [0.0, 0.0, 30.0]], "added": ["F 0.45 0.01 14.02", "F 5.42 10.56 13.59", "F 0.93 5.59 13.27", "F 0.26 8.31 13.11", "F 8.97 6.39 12.25", "F 6.39 1.76 12.05", "F 8.81 9.84 12.04", "F 3.93 9.54 11.75", "F 0.48 0.96 11.63", "F 1.56 9.54 11.51", "F 8.60 3.75 11.39", "F 4.12 1.21 11.23", "F 4.10 5.54 11.11", "F 6.20 4.18 11.02", "F 8.34 1.28 10.83", "F 10.07 7.72 10.80", "F 2.64 3.66 10.65", "F 0.50 5.19 10.62", "F 4.42 7.90 10.17", "F 0.24 2.88 10.08", "F 5.77 2.10 9.73", "F 4.01 3.24 8.59"], "others": ["Al 0.15 10.09 12.52", "Al 0.46 6.79 12.24", "Al 5.39 0.17 11.99", "O 2.07 6.96 11.32", "O 6.59 6.96 10.87", "Al 2.83 8.47 10.86", "O 6.34 9.97 10.81", "Al 7.23 2.72 10.75", "Al 8.38 6.99 10.70", "Al 2.35 5.34 10.50", "Al 5.61 5.62 10.32", "Al 8.09 10.31 10.30", "Al 6.15 8.42 9.93", "O 9.92 10.24 9.86", "Al 0.46 1.16 9.82", "Al 9.43 4.17 9.72", "O 8.10 8.53 9.66", "Al 3.98 1.77 9.54", "O 8.56 5.75 9.50", "O 2.24 1.04 9.43", "O 8.03 3.11 9.17", "O 2.35 8.74 9.07", "Al 9.74 8.86 8.84", "O 2.55 5.77 8.75", "O 5.30 5.70 8.64", "O 7.45 0.28 8.53", "O 4.47 0.22 8.49", "Al 2.71 10.36 8.47", "O 0.06 7.30 8.38", "O 9.94 1.40 8.20", "O 5.94 8.48 8.14", "Al 1.81 7.25 8.12", "Al 8.23 1.82 8.01", "O 10.10 4.54 7.95", "Al 8.98 5.98 7.74", "Al 5.95 10.27 7.73", "Al 4.01 4.95 7.60", "O 9.97 9.60 7.25", "Al 5.88 6.84 7.18", "O 7.27 5.50 7.12", "O 1.94 10.63 6.96", "Al 0.95 4.02 6.78", "Al 0.23 0.58 6.74", "O 4.10 6.63 6.67", "O 2.73 4.05 6.62", "O 7.60 2.53 6.50", "O 9.01 7.10 6.36", "O 1.59 7.61 6.33", "O 0.80 2.33 6.24", "O 5.13 4.17 6.17", "Al 10.31 8.27 6.16", "Al 6.88 4.15 6.11", "O 5.97 10.43 5.97"]}, "beyond_DFT": {"method": "The RPA is exact exchange and the random-phase approximation's correlation on PBEsol's orbitals, in our DFT code, as single points without spin on the r²SCAN+rVV10 structures, and rSE adds renormalised single excitations. The slabs have one shifted k-point, or 2×2 where that needed a large correction, and 10 Å or more of vacuum, and the response a cutoff of 200 eV, with our DFT code's own corrections for the mesh and that cutoff. A 2×2 mesh moved three such energies by at most 2%, and six with large corrections by 1 to 22% (about 0.02 eV at most). 400 eV moved three on Si(100) by about 1%. These values haven't been checked against measurements.", "k_mesh": "1×1", "reaction": "O(surface) + 2 HF(g) → 2 F(surface) + H₂O(g)", "mean_from_the_starting_surface_eV": {"RPA": -1.69, "RPA+rSE": -1.81}}, "notes_on_the_results": {"doubts": ["An added atom is bonded to a held one, so the slab is thin for this layer."]}, "run_times": ["r²SCAN+rVV10 relaxation of the starting surface in our DFT code, with other functionals' single points (99 atoms): 1,185 s on 16 vCPUs (Intel Xeon).", "r²SCAN+rVV10 relaxations of a gas in our DFT code, with other functionals' single points, 5 runs (2 to 4 atoms): 85 to 1,851 s each on 8 vCPUs (AMD EPYC).", "relaxations with the treatment undone, on the learned potential PET-MAD-S (1.6): 211 s on 16 vCPUs (Intel Xeon).", "HSE06 single points in our DFT code, from r²SCAN+rVV10's states (99 atoms): 407 s on 32 vCPUs (Intel Xeon).", "basin hopping on the learned potentials PET-MAD-XS and PET-MAD-S (1.6), 2 runs (110 atoms): 4,793 to 4,800 s each on 16 vCPUs (AMD EPYC).", "random changes to structures, with no calculation: 9 s on 4 vCPUs (AMD EPYC).", "relaxations with a learned potential, and not DFT (110 atoms): 35 s on one shared H100.", "r²SCAN+rVV10 relaxations of a coverage's candidates in our DFT code, with other functionals' single points (110 atoms): 1,730 s on 16 vCPUs (Intel Xeon).", "r²SCAN+rVV10 relaxations of the surfaces that products leave behind, in our DFT code, with other functionals' single points (106 atoms): 581 s on 16 vCPUs (AMD EPYC).", "HSE06 single points in our DFT code, from r²SCAN+rVV10's states (110 atoms): 49 s on one H100.", "the RPA on PBEsol's orbitals, in our DFT code, 3 runs (3 to 110 atoms): 14 to 56 s each on one H100.", "the RPA on PBEsol's orbitals, in our DFT code (2 atoms): 10 s on one H200."]}